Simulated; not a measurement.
{"formula": "Rb2Li2P2Se6", "space_group": "C2/m", "property": "electric field gradients and quadrupole couplings", "method": {"name": "r²SCAN+rVV10", "program": "dft", "known_error": "In our tests on 74 crystals, 83 quadrupole couplings of various elements lay typically 10% from the measured ones, and within 25% four times in five, though small ones can be far off."}, "notes": ["The gradients are for atoms at rest. Vzz is the tensor's principal value of largest size. A coupling is the size of eQVzz/h, for the isotope's tabulated quadrupole moment Q (Stone, IAEA, INDC(NDS)-0833, 2021). A site's number counts its element's sites in the structure's order.", "The remaining notes are on the crystal's structure and ground state.", "The gap in r²SCAN+rVV10 is typically 20 to 30% too narrow, by our tests."], "structure": {"cell": {"a": 12.624, "b": 7.436, "c": 7.36, "beta": 97.92}, "sites": [["Rb", "4i", 0.159, 0, 0.3494], ["Li", "4g", 0, 0.3091, 0], ["P", "4i", 0.4799, 0, 0.345], ["Se", "4i", 0.369, 0, 0.7698], ["Se", "8j", 0.1079, 0.2519, 0.7315]], "relaxed_in": "r²SCAN+rVV10", "starting_structure": "a calculated one from the Alexandria database"}, "values": {"sites": {"Rb": {"Vzz_1e21_V_per_m2": 3.54, "asymmetry": 0.32, "isotope": "87Rb", "quadrupole_coupling_size_MHz": 11.4, "highest_NQR_line_MHz": 5.82}, "Li": {"Vzz_1e21_V_per_m2": 0.154, "asymmetry": 0.77, "Vzz_axis": "along b (towards a neighbouring Li)", "isotope": "7Li", "quadrupole_coupling_size_MHz": 0.149, "highest_NQR_line_MHz": 0.081}, "P": {"Vzz_1e21_V_per_m2": 0.28, "asymmetry": 0.12}, "Se1": {"Vzz_1e21_V_per_m2": 45.9, "asymmetry": 0.25}, "Se2": {"Vzz_1e21_V_per_m2": 48.1, "asymmetry": 0.18}}}, "ground_state": {"method": "r²SCAN+rVV10", "program": "dft", "energy_above_hull_meV_per_atom": 39, "magnetic_order": "none"}, "run_times": {"this_property": ["r²SCAN+rVV10 single point with electric field gradients (12 atoms, 5×5×5 k-mesh): 7 s on 16 vCPUs (Intel Xeon)."]}}